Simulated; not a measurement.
{"formula": "Ba2Sr6PtIn", "space_group": "Fm-3m", "property": "orbital make-up of the electronic states", "method": {"name": "r²SCAN, with Löwdin's projections of the states", "program": "our DFT code", "known_error": "In our tests on 61 crystals, our DFT code and VASP agreed within 0.05 eV on a centre and 1 point on a share nine times in ten, but another choice of orbitals often changes a share by 10 to 60% of itself, and typically moves a centre by 0.1 eV, or by 0.3 for an early metal's d and 0.7 for a metal's p."}, "notes": ["Our DFT code projects the states on free atoms' orbitals, made orthogonal by Löwdin's method, and our own script averages over energy, so counts and shares are approximate.", "The values leave out spin–orbit coupling.", "The remaining notes are on the crystal's structure and ground state.", "r²SCAN can give a metal moments that are too large, or that the real one lacks, and can choose the wrong order."], "caution": "Some of these results are doubtful; see the notes after them.", "structure": {"cell": {"a": 12.72}, "sites": [["Ba", "8c", 0.25, 0.25, 0.25], ["Sr", "24e", 0.2354, 0, 0], ["Pt", "4a", 0, 0, 0], ["In", "4b", 0.5, 0.5, 0.5]], "relaxed_in": "r²SCAN", "starting_structure": "a calculated one from the Alexandria database"}, "values": {"filled_shells": null, "shares_at_the_fermi_level_percent": null}, "ground_state": {"method": "r²SCAN", "program": "our DFT code", "energy_above_hull_meV_per_atom": 82, "magnetic_order": "ferromagnetic", "kind_of_order_is_decided_in_this_method": false}, "notes_on_the_results": {"notes": ["A run for this analysis departs from the ground state's: a moment differs by 0.33 μB. So one of the two isn't converged, or they are in different states. For that reason its figures, which follow, don't count as the crystal's values. Filled states per atom, of the shells that this analysis covers, with their centre, and in brackets their mean energies around the 10% and the 90% mark: Ba 5p, 6.0 electrons at −15.10 eV (−15.13 to −15.06); Pt 5d, 9.6 electrons at −3.06 eV (−3.10 to −3.00); In 5s, 1.8 electrons at −5.24 eV (−5.53 to −2.19); In 5p, 3.4 electrons at −0.99 eV (−1.88 to −0.13). Energies are from the Fermi level, and states are counted down to −12 eV, or −17 for Ba 5p, In 5s and In 5p. A shell may have gaps between its marks, and a little weight in a distant band can pull either one far out.", "A run for this analysis departs from the ground state's: a moment differs by 0.33 μB. So one of the two isn't converged, or they are in different states. For that reason its figures, which follow, don't count as the crystal's values. States at the Fermi level, per eV and per atom of each element: Ba 5d 1.106, Sr 4d 0.442, Pt 5d 0.026, In 5s 0.009 and In 5p 1.022. So the states there are 32% Ba 5d, 39% Sr 4d, 15% In 5p and 13% in other orbitals. The d shells of Ba and Sr are wide enough to take in part of their neighbours' states, so their shares can be too high. All the states, of both spins, per eV and atom: 0.684 at the Fermi level. Below it they average 0.921 over 0.3 eV and 0.715 over 1.5 eV, and above it 1.191 and 1.368. Averaged over about 0.1 eV, the curve that gives those means has 1.377 at its own Fermi level, so the figures at the Fermi level depend much on how the states are smeared and sampled. Within 1.5 eV of the Fermi level, and averaged over about 0.1 eV, that density is highest (1.94) at +0.95 eV. It is lowest (0.42) at −1.05 eV.", "The remaining notes are on the crystal's structure and ground state.", "The magnetic order is undecided, since the runs disagree on how the lowest states rank.", "In the search of magnetic orders, one start in a larger cell ended lower, in a structure of lower symmetry."]}, "run_times": {"this_property": ["Our DFT code, r²SCAN single point with density of states, 8 runs (10 atoms, 9×9×9 k-mesh for the density of states, spin-polarised): from 49 s (5×5×5 k-mesh) to 4.5 min (8×8×8 k-mesh) on 16 vCPUs, summing to 14 min.", "Of these, the runs added for the analysis of the shells (methods run: r²SCAN) used 78 vCPU-minutes.", "Of these, the runs added for the analysis of the Fermi level (methods run: r²SCAN) used 2.3 vCPU-hours.", "A calculation may also rest on runs that weren't added for it."]}}